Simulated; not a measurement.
{"formula": "Ca3InSb3", "space_group": "Pnma", "property": "Mössbauer parameters", "of": {"nucleus": "121Sb"}, "method": {"name": "r²SCAN+rVV10", "program": "dft", "known_error": "In our tests its isomer shifts missed 16 measured ones by 0.5 mm/s on average, and its quadrupole couplings missed 83 measured ones of various elements, three of them Sb's, by 10% in the median."}, "notes": ["The parameters are for atoms at rest. Velocities are for the γ ray of 37.13 keV. The coupling is eQVzz, for the ground level's tabulated quadrupole moment Q of −543 mb (Stone, IAEA, INDC(NDS)-0833, 2021). A site's number counts its element's sites in the structure's order.", "The isomer shift is against InSb, from the density at the nucleus by a straight line that is fitted to the measured shifts of 16 sites. In our tests that line put InSb itself at +0.47 mm/s, and not at zero. How well it ranks similar crystals hasn't been tested.", "Spin–orbit coupling is left out, which can move the gradients at and beside In and Sb. In our tests it moved some heavy elements' by next to nothing, and Bi's in Bi₂Se₃ by over half.", "The remaining notes are on the crystal's structure and ground state.", "The ground state's band edges weren't searched for again with spin–orbit coupling, so its gap with that may be too wide. The ground state's two gaps alone don't show whether spin–orbit coupling has inverted the bands.", "With spin–orbit coupling a gap in r²SCAN+rVV10 is usually too narrow, unless the bands are inverted, so it needn't be nearer the real one than the gap without."], "caution": "The crystal's structure or ground state is in some doubt; see the notes after the results.", "structure": {"cell": {"a": 13.027, "b": 4.551, "c": 14.408}, "sites": [["Ca", "4c", 0.0558, 0.25, 0.1129], ["Ca", "4c", 0.2713, 0.25, 0.2817], ["Ca", "4c", 0.3447, 0.25, 0.0012], ["In", "4c", 0.0629, 0.25, 0.7009], ["Sb", "4c", 0.0487, 0.25, 0.3614], ["Sb", "4c", 0.115, 0.25, 0.8946], ["Sb", "4c", 0.2644, 0.25, 0.6204]], "relaxed_in": "r²SCAN+rVV10", "starting_structure": "a guess, made by putting other elements into another crystal's structure, and relaxing or resizing it with learned potentials"}, "values": {"sites": {"Sb1": {"isomer_shift_mm_per_s": 0.89, "quadrupole_coupling_mm_per_s": 10.15, "Vzz_1e21_V_per_m2": -23.2, "asymmetry": 0.41, "Vzz_axis": "at 86° to its shortest bond (to In)"}, "Sb2": {"isomer_shift_mm_per_s": 0.88, "quadrupole_coupling_mm_per_s": -12.77, "Vzz_1e21_V_per_m2": 29.1, "asymmetry": 0.2, "Vzz_axis": "towards a neighbouring In"}, "Sb3": {"isomer_shift_mm_per_s": 0.9, "quadrupole_coupling_mm_per_s": -11.02, "Vzz_1e21_V_per_m2": 25.1, "asymmetry": 0.15, "Vzz_axis": "towards a neighbouring In"}}, "mean_isomer_shift_mm_per_s": 0.89}, "ground_state": {"method": "r²SCAN+rVV10", "program": "dft", "energy_above_hull_meV_per_atom": 0, "magnetic_order": "none"}, "notes_on_the_results": {"notes": ["By Löwdin's projections, Sb1's valence shell holds 1.53 s and 3.95 p electrons, of which the p orbital along the axis of Vzz holds 1.51 electrons, and the two across it 1.22 each on average; Sb2's valence shell holds 1.57 s and 4.07 p electrons, of which the p orbital along the axis of Vzz holds 1.13 electrons, and the two across it 1.47 each on average; Sb3's valence shell holds 1.58 s and 4.07 p electrons, of which the p orbital along the axis of Vzz holds 1.15 electrons, and the two across it 1.46 each on average. These counts move charge from anions to cations, so they compare only between sites with like neighbours, and to about 0.03 electron. In our tests such counts followed large changes of a gradient, but not always those of about 10%. In a few test crystals an s electron was worth about −19 mm/s of shift, and a p electron +1.", "The remaining notes are on the crystal's structure and ground state.", "In r²SCAN+rVV10, a gap as narrow as this crystal's is often half the real one, or less."]}, "run_times": {"this_property": ["r²SCAN+rVV10 single point with electric field gradients (28 atoms, 60 k-points): 23 s on 16 vCPUs (AMD EPYC).", "r²SCAN+rVV10 single point (28 atoms, 60 k-points): 46 s on 16 vCPUs (AMD EPYC).", "Together these used 18 vCPU-minutes."]}}